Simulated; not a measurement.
{"subject": "A step of wet etching: the Si–Si bond of SiH₂(OH)–Si(SiH₃)(GeH₃)₂, attacked in water by F⁻, with 3 further water molecules", "context": "The cluster is a free molecule that stands for one site of SiGe, with no lattice to hold it. The etchant is met in ammonium fluoride and buffered HF. Clusters and etchants are crossed systematically, so this needn't be a workable etch, and one step's rate isn't a film's etch rate.", "cluster_smiles": "O[SiH2:1][Si:2]([SiH3])([GeH3])[GeH3]", "etchant_smiles": "[F-:3]", "numbered_atoms": "1 is the centre, 2 leaves it, and 3 or an atom like it attacks. Protons on N, O, S and halogens are free to move, so the names are of the starting forms.", "total_charge": -1, "method": {"search": "A learned potential (OrbMol-v2), with a correction for the solvent that we fitted to DFT, searched at random for the complexes, intermediates and saddles, with protons passing directly or by way of the other molecules. It kept only paths on which the named etchant breaks the named bond, though a water may bind the centre too, and which leave the cluster's other bonds whole. So an attack by another of the molecules, on another bond or on a capping group may be faster. Most of that search ran on a quicker network that we taught to copy the potential, which then refined the lowest. All structures are closed shells, so no path by way of radicals, or of the solid's own electrons and holes, was searched.", "structures_and_vibrations": "B3LYP-D4 in PySCF, in a C-PCM continuum of water with SMD's radii (but at least 2 Å for metals), then converged the lowest candidates, followed each saddle downhill to both its ends by relaxations in short steps, and gave the vibrations, by differences of its forces. Its basis is def2-SVP on H to F, and def2-TZVP on heavier atoms without the main groups' f functions, with diffuse functions on N, chalcogens and halogens. Every structure, vibration and energy here is from DFT or beyond. ", "energies": "Final energies are single points by PySCF, in the def2-TZVPD basis with density fitting, in SMD's continuum of water at 25 °C, with SMD18's radii for Br and I and at least 2 Å for each metal. Elements past Kr have def2's scalar-relativistic core potentials, and there is no other relativity, no spin–orbit coupling and no counterpoise correction. The second continuum is C-PCM, with 1.2 times the van der Waals radii (1.32 Å for H, and at least 2.4 Å for metals) and no surface tensions. The values in a vacuum are on the same structures. There most ions with two or more negative charges don't bind their last electrons, which only the basis holds in. CCSD(T) is a composite estimate of its basis limit in a vacuum, with ωB97M-V's solvation energy added: Hartree–Fock in quadruple zeta, MP2's correlation extrapolated from triple and quadruple zeta (both by PySCF), and Psi4's DLPNO-CCSD(T) less its local MP2 in triple zeta, with its normal cut-offs, but for a tight one on pairs and looser ones on triples. The bases are jun-cc-pV(n+d)Z for H, B to F and Al to Cl, cc-pwCVnZ for the d block, and aug-cc-pwCVnZ less its highest diffuse shell for the heavier p block, with core potentials from Cu on. The d block's outer cores and the heavier p block's d shells are correlated, and other cores are frozen. On 14 small reactions of ours, the local approximation was 0.014 eV (0.6% of their mean size) from canonical CCSD(T) on average, and at most 0.04 eV (3%), and bound every complex a little too weakly. ωB97M-V was repeated in def2-QZVPPD, as a check of the basis. Psi4 repeated ωB97M-V as a second code, with PCMSolver's IEF-PCM on the same spheres, in the median of five tilings. It began from PySCF's orbitals in a small basis, and took from PySCF SMD's surface tensions and any core potentials' integrals.", "charges_and_bond_orders": "Charges, Wiberg's bond orders (both in intrinsic atomic orbitals) and frontier levels are ωB97M-V's in SMD. Atoms are numbered by their lines in that point's own structure, and angles are in degrees.", "free_energies": "A free energy adds to each method's energy the zero-point and thermal terms of a rigid rotor and harmonic oscillator, with Grimme's free-rotor entropy for soft modes, at 1 mol/L. Each state is the lowest arrangement that was found for it, with no symmetry number or entropy of conformers, so values are for one bond. Changes of conformer and of hydrogen bonds, the moves of protons away from an intermediate's centre or within the reactants' and products' complexes, and a metal's uptake of water are all taken to be fast.", "barriers_and_rates": "The barrier is the largest rise in free energy along the path, from the separate reactants, their complex, or any intermediate that is reached before that rise's top. B3LYP-D4, with estimated thermal terms, judges which minima off the path are so reached. But where such a minimum seemed deep enough to raise the barrier, and its way in lay within about 30 kJ/mol of that top, ωB97M-V at 25 °C settles it for all methods. Every method's barrier is along the path that is lowest by ωB97M-V, which needn't be its own lowest. Rates are Eyring's, with no tunnelling or recrossing. The continuum is that of pure water at 25 °C at every temperature, which is a rough stand-in for a hot or concentrated bath, and its own entropy is counted in the energy. Bringing molecules together costs a gas's entropy here, so a barrier from the separate reactants probably grows too fast with temperature, by roughly 15 kJ/mol in 100 K, and these rates give no reliable activation energy."}, "known_errors": "These calculations missed their check against measurements, in every method. On 31 measured rates of molecules in water, ωB97M-V's barriers are 13 kJ/mol (17%) off on average, which is over a hundredfold in rate. It orders 49 of 53 clearly different pairs of molecules' rates rightly, but its differences are about as far off as the measured ones are large. Against 19 etch rates of Si, Ge and their compounds, each taken as one site's barrier, it's 27 kJ/mol (30%) off, and orders only 16 of 21 clear pairs rightly, so it doesn't predict selectivities. Its 22 activation energies are 30 kJ/mol (51%) too low on average. No molecule tested an oxidation, fluoride's attack on Si, or any bond of Si or Ge but Si–O, and nothing tested HfO₂, ZrO₂, a low-k film or any III–V compound but AlN. For Si–Si and Si–H bonds, ωB97M-V's barriers are 4 kJ/mol (5%) off on average against five etch rates of silicon, in baths with no oxidant. In our own tests, three new searches in place of the one, with an earlier and less thorough way of following them up, moved 102 barriers by 4 kJ/mol (6%) on average, 13 of them by over 10, and by at most 26. Converging and vibrating the structures again in a triple-zeta basis on every atom moved 21 smaller cases' barriers by 1.2 kJ/mol (1.4%) on average, and by at most 4. The forces leave out the grid's response. Adding it, on a finer grid, moved 34 structures' free energies by 0.3 kJ/mol on average (0.4% of a typical barrier), and by at most 3.", "separate_reactants": {"about": "The zero of every level is the cluster alone at 1 mol/L, and the etchant together with its waters at 1 mol/L, each in the continuum.", "cluster": {"centre": "Si2", "centre's_charge": 0.91, "centre's_neighbours": [{"atoms": "Si2–Si3", "group": "Si(Ge)(Ge)(Si), which leaves", "length_ang": 2.343, "bond_order": 0.95, "charge": -0.16}, {"atoms": "Si2–O1", "group": "OH", "length_ang": 1.67, "bond_order": 0.75, "charge": -0.91, "hydrogen_bonds_accepted": 0, "angle_from_the_leaving_atom": 111}, {"atoms": "Si2–H8", "group": "H", "length_ang": 1.483, "bond_order": 0.93, "charge": -0.15, "angle_from_the_leaving_atom": 112}, {"atoms": "Si2–H9", "group": "H", "length_ang": 1.49, "bond_order": 0.9, "charge": -0.17, "angle_from_the_leaving_atom": 110}], "highest_filled_eV": -9.358, "lowest_empty_eV": 0.706, "imaginary_modes_counted_as_real_per_cm": ["20i"]}, "etchant_with_its_waters": {"molecules": "F⁻ + 3 H₂O", "highest_filled_eV": -11.043, "imaginary_modes_counted_as_real_per_cm": ["44i"]}}, "mechanism": "associative: the centre takes a new group, and the bond breaks afterwards", "lowest_path_found": [{"point": "the reactants' complex", "molecules": "Ge₂Si₃H₁₂O + F⁻ + 3 H₂O", "free_energy_at_25_C_kJ_per_mol": {"ωB97M-V": 22.5, "PBE0-D3(BJ)": 19.1, "r²SCAN-D4": 17.0, "LC-ωPBE-D3(BJ)": 25.9, "ωB97M-V in C-PCM": 24.2}, "energy_without_thermal_terms_by_ωB97M-V_kJ_per_mol": -48.9, "centre": "Si2", "centre's_charge": 0.9, "centre's_neighbours": [{"atoms": "Si2–Si3", "group": "Si(Ge)(Ge)(Si), which leaves", "length_ang": 2.349, "bond_order": 0.93, "charge": -0.16}, {"atoms": "Si2–O1", "group": "OH", "length_ang": 1.653, "bond_order": 0.78, "charge": -0.93, "hydrogen_bonds_accepted": 1, "angle_from_the_leaving_atom": 113}, {"atoms": "Si2–H12", "group": "H", "length_ang": 1.49, "bond_order": 0.91, "charge": -0.17, "angle_from_the_leaving_atom": 109}, {"atoms": "Si2–H13", "group": "H", "length_ang": 1.487, "bond_order": 0.92, "charge": -0.16, "angle_from_the_leaving_atom": 109}]}, {"point": "saddle 1", "what": "Between the two ends of its descents, Si2–F7 forms.", "unstable_mode_per_cm": "85i", "that_mode_mostly_changes": ["Si2–F7"], "free_energy_at_25_C_kJ_per_mol": {"ωB97M-V": 42.5, "PBE0-D3(BJ)": 51.1, "r²SCAN-D4": 41.0, "LC-ωPBE-D3(BJ)": 54.7, "ωB97M-V in C-PCM": 38.7}, "energy_without_thermal_terms_by_ωB97M-V_kJ_per_mol": -34.6, "centre": "Si2", "centre's_charge": 0.94, "centre's_neighbours": [{"atoms": "Si2–Si3", "group": "Si(Ge)(Ge)(Si), which leaves", "length_ang": 2.347, "bond_order": 0.91, "charge": -0.12}, {"atoms": "Si2–O1", "group": "OH", "length_ang": 1.67, "bond_order": 0.75, "charge": -0.92, "hydrogen_bonds_accepted": 0, "angle_from_the_leaving_atom": 119}, {"atoms": "Si2–F7", "group": "F", "length_ang": 2.245, "bond_order": 0.17, "charge": -0.67, "hydrogen_bonds_accepted": 2, "angle_from_the_leaving_atom": 81}, {"atoms": "Si2–H12", "group": "H", "length_ang": 1.516, "bond_order": 0.84, "charge": -0.24, "angle_from_the_leaving_atom": 99}, {"atoms": "Si2–H13", "group": "H", "length_ang": 1.486, "bond_order": 0.88, "charge": -0.19, "angle_from_the_leaving_atom": 116}], "other_imaginary_modes_counted_as_real_per_cm": ["44i"]}, {"point": "intermediate 1", "what": "an adduct", "molecules": "Ge₂Si₃H₁₂OF⁻ + 3 H₂O", "free_energy_at_25_C_kJ_per_mol": {"ωB97M-V": 29.3, "PBE0-D3(BJ)": 38.1, "r²SCAN-D4": 31.7, "LC-ωPBE-D3(BJ)": 38.2, "ωB97M-V in C-PCM": 26.3}, "energy_without_thermal_terms_by_ωB97M-V_kJ_per_mol": -53.3, "centre": "Si2", "centre's_charge": 0.96, "centre's_neighbours": [{"atoms": "Si2–Si3", "group": "Si(Ge)(Ge)(Si), which leaves", "length_ang": 2.375, "bond_order": 0.89, "charge": -0.15}, {"atoms": "Si2–O1", "group": "OH", "length_ang": 1.805, "bond_order": 0.52, "charge": -0.92, "hydrogen_bonds_accepted": 1, "angle_from_the_leaving_atom": 95}, {"atoms": "Si2–F7", "group": "F", "length_ang": 1.843, "bond_order": 0.37, "charge": -0.67, "hydrogen_bonds_accepted": 1, "angle_from_the_leaving_atom": 88}, {"atoms": "Si2–H12", "group": "H", "length_ang": 1.485, "bond_order": 0.9, "charge": -0.19, "angle_from_the_leaving_atom": 125}, {"atoms": "Si2–H13", "group": "H", "length_ang": 1.492, "bond_order": 0.89, "charge": -0.2, "angle_from_the_leaving_atom": 114}]}, {"point": "saddle 2", "what": "Between the two ends of its descents, Si2–Si3 breaks.", "unstable_mode_per_cm": "91i", "that_mode_mostly_changes": ["Si2–Si3"], "free_energy_at_25_C_kJ_per_mol": {"ωB97M-V": 48.8, "PBE0-D3(BJ)": 54.8, "r²SCAN-D4": 48.5, "LC-ωPBE-D3(BJ)": 72.8, "ωB97M-V in C-PCM": 36.2}, "energy_without_thermal_terms_by_ωB97M-V_kJ_per_mol": -15.3, "centre": "Si2", "centre's_charge": 1.18, "centre's_neighbours": [{"atoms": "Si2–Si3", "group": "Si(Ge)(Ge)(Si), which leaves", "length_ang": 2.705, "bond_order": 0.55, "charge": -0.24}, {"atoms": "Si2–O1", "group": "OH", "length_ang": 1.722, "bond_order": 0.62, "charge": -0.92, "hydrogen_bonds_accepted": 1, "angle_from_the_leaving_atom": 177}, {"atoms": "Si2–F7", "group": "F", "length_ang": 1.68, "bond_order": 0.53, "charge": -0.59, "hydrogen_bonds_accepted": 1, "angle_from_the_leaving_atom": 83}, {"atoms": "Si2–H12", "group": "H", "length_ang": 1.479, "bond_order": 0.87, "charge": -0.19, "angle_from_the_leaving_atom": 88}, {"atoms": "Si2–H13", "group": "H", "length_ang": 1.484, "bond_order": 0.85, "charge": -0.21, "angle_from_the_leaving_atom": 83}]}, {"point": "intermediate 2", "what": "an intermediate with the bond broken and a new group on the centre", "molecules": "Ge₂Si₂H₉⁻ + SiH₃OF + 3 H₂O", "free_energy_at_25_C_kJ_per_mol": {"ωB97M-V": 13.3, "PBE0-D3(BJ)": 23.5, "r²SCAN-D4": 17.2, "LC-ωPBE-D3(BJ)": 48.0, "ωB97M-V in C-PCM": 0.2}, "energy_without_thermal_terms_by_ωB97M-V_kJ_per_mol": -62.1, "centre": "Si2", "centre's_charge": 1.44, "centre's_neighbours": [{"atoms": "Si2–Si3", "group": "Si(Ge)(Ge)(Si), which leaves", "length_ang": 4.38, "bond_order": 0, "charge": -0.42}, {"atoms": "Si2–O1", "group": "OH", "length_ang": 1.627, "bond_order": 0.81, "charge": -0.91, "hydrogen_bonds_accepted": 1, "angle_from_the_leaving_atom": 72}, {"atoms": "Si2–F7", "group": "F", "length_ang": 1.632, "bond_order": 0.6, "charge": -0.6, "hydrogen_bonds_accepted": 0, "angle_from_the_leaving_atom": 135}, {"atoms": "Si2–H12", "group": "H", "length_ang": 1.472, "bond_order": 0.89, "charge": -0.19, "angle_from_the_leaving_atom": 117}, {"atoms": "Si2–H13", "group": "H", "length_ang": 1.472, "bond_order": 0.87, "charge": -0.2, "angle_from_the_leaving_atom": 44}]}, {"point": "saddle 3", "what": "Between the two ends of its descents, H11 moves from O1 to Si3.", "unstable_mode_per_cm": "1076i", "that_mode_mostly_changes": ["O1–H11", "Si3–H11"], "free_energy_at_25_C_kJ_per_mol": {"ωB97M-V": 25.0, "PBE0-D3(BJ)": 28.4, "r²SCAN-D4": 12.0, "LC-ωPBE-D3(BJ)": 47.8, "ωB97M-V in C-PCM": 17.0}, "energy_without_thermal_terms_by_ωB97M-V_kJ_per_mol": -32.5, "centre": "Si2", "centre's_charge": 1.43, "centre's_neighbours": [{"atoms": "Si2–Si3", "group": "Si(Ge)(Ge)(Si), which leaves", "length_ang": 4.137, "bond_order": 0, "charge": -0.26}, {"atoms": "Si2–O1", "group": "OH", "length_ang": 1.61, "bond_order": 0.87, "charge": -0.96, "hydrogen_bonds_accepted": 2, "angle_from_the_leaving_atom": 40}, {"atoms": "Si2–F7", "group": "F", "length_ang": 1.638, "bond_order": 0.59, "charge": -0.61, "hydrogen_bonds_accepted": 0, "angle_from_the_leaving_atom": 107}, {"atoms": "Si2–H12", "group": "H", "length_ang": 1.481, "bond_order": 0.87, "charge": -0.22, "angle_from_the_leaving_atom": 75}, {"atoms": "Si2–H13", "group": "H", "length_ang": 1.479, "bond_order": 0.88, "charge": -0.2, "angle_from_the_leaving_atom": 144}], "other_changing_bonds": [{"atoms": "O1–H11", "length_ang": 1.256, "bond_order": 0.38}, {"atoms": "Si3–H11", "length_ang": 1.83, "bond_order": 0.53}], "other_imaginary_modes_counted_as_real_per_cm": ["10i"]}, {"point": "the products' complex", "molecules": "Ge₂Si₂H₁₀ + SiH₂OF⁻ + 3 H₂O", "free_energy_at_25_C_kJ_per_mol": {"ωB97M-V": -51.9, "PBE0-D3(BJ)": -30.0, "r²SCAN-D4": -47.4, "LC-ωPBE-D3(BJ)": -31.9, "ωB97M-V in C-PCM": -47.8}, "energy_without_thermal_terms_by_ωB97M-V_kJ_per_mol": -121.6, "centre": "Si2", "centre's_charge": 1.39, "centre's_neighbours": [{"atoms": "Si2–Si3", "group": "SiH(Ge)(Ge)(Si), which leaves", "length_ang": 4.042, "bond_order": 0, "charge": 0.08}, {"atoms": "Si2–O1", "group": "O", "length_ang": 1.583, "bond_order": 1.02, "charge": -1.09, "hydrogen_bonds_accepted": 2}, {"atoms": "Si2–F7", "group": "F", "length_ang": 1.65, "bond_order": 0.56, "charge": -0.62, "hydrogen_bonds_accepted": 0}, {"atoms": "Si2–H12", "group": "H", "length_ang": 1.489, "bond_order": 0.83, "charge": -0.25}, {"atoms": "Si2–H13", "group": "H", "length_ang": 1.49, "bond_order": 0.85, "charge": -0.23}]}], "barrier": {"at_25_C_kJ_per_mol": {"ωB97M-V": 48.8, "PBE0-D3(BJ)": 54.8, "r²SCAN-D4": 48.5, "LC-ωPBE-D3(BJ)": 72.8, "ωB97M-V in C-PCM": 38.7}, "range_over_the_methods_kJ_per_mol": 34.1, "that_range_as_percent_of_ωB97M-V's_barrier": 70, "by_ωB97M-V_it_runs": "from the separate reactants to saddle 2", "its_parts_by_ωB97M-V_kJ_per_mol": {"energy_in_a_vacuum": -127.2, "the_continuum": 111.9, "zero_point_energy": 8.3, "thermal_enthalpy": -0.6, "minus_T_times_entropy": 56.4}, "the_same_rise_by_the_structures'_B3LYP-D4_kJ_per_mol": 75.7, "the_same_rise_in_repeats_kJ_per_mol": {"ωB97M-V/def2-QZVPPD": 47.6, "ωB97M-V by Psi4": 48.5}}, "rates": [{"celsius": 25, "barrier_by_ωB97M-V_kJ_per_mol": 48.8, "log10_of_the_rate_per_second_with_1_mol_per_L_of_etchant": {"ωB97M-V": 4.2, "PBE0-D3(BJ)": 3.2, "r²SCAN-D4": 4.3, "LC-ωPBE-D3(BJ)": 0.0, "ωB97M-V in C-PCM": 6.0}, "log10_of_the_dilute_rate_constant_from_the_separate_reactants_by_ωB97M-V_L_per_mol_s": 4.2}, {"celsius": 80, "barrier_by_ωB97M-V_kJ_per_mol": 59.1, "log10_of_the_rate_per_second_with_1_mol_per_L_of_etchant": {"ωB97M-V": 4.1, "PBE0-D3(BJ)": 3.2, "r²SCAN-D4": 4.2, "LC-ωPBE-D3(BJ)": 0.6, "ωB97M-V in C-PCM": 5.4}}], "net_reaction": {"about": "That bond's reaction with the neutral reagent, between separate molecules in the continuum with no explicit water, each at 1 mol/L but for water, which is pure. Against eight measured equilibria, ωB97M-V's net reactions are 28 kJ/mol (109%) too favourable for the four in which HF replaces a borate's OH, and 6 (47%) off on average for the rest. Against the NBS tables (Wagman et al., J. Phys. Chem. Ref. Data 11, Suppl. 2, 1982), ωB97M-V in SMD hydrates a lone HF 14 kJ/mol (43%) too weakly, and a water 4 kJ/mol (16%) too strongly, which by itself makes the side with HF too high.", "smiles": "F + O[SiH2][Si]([SiH3])([GeH3])[GeH3] >> O[SiH2]F + [SiH3][SiH]([GeH3])[GeH3]", "free_energy_at_25_C_kJ_per_mol": {"ωB97M-V": -137.3, "PBE0-D3(BJ)": -113.4, "r²SCAN-D4": -131.2, "LC-ωPBE-D3(BJ)": -120.1, "CCSD(T)": -132.5, "ωB97M-V in C-PCM": -139.9}, "energy_without_thermal_terms_by_ωB97M-V_kJ_per_mol": -127.4}, "starts_in_the_search": 9880, "series": ["SiH₂(OH) bound to a larger piece of Si or SiGe, in which what changes is the group that leaves", "SiH₂(OH)–Si(SiH₃)(GeH₃)₂ with each etchant"], "structures_ang": {"the separate cluster": ["O 0.926 -2.848 -0.877", "Si 1.531 -1.292 -0.911", "Si -0.009 0.227 -0.011", "Si 0.881 2.394 -0.012", "Ge -2.026 0.162 -1.299", "Ge -0.486 -0.453 2.234", "H 0.564 -3.176 -0.039", "H 1.805 -1.030 -2.345", "H 2.819 -1.220 -0.166", "H 2.142 2.446 0.775", "H -0.087 3.348 0.592", "H 1.176 2.843 -1.399", "H -3.086 1.110 -0.699", "H -1.758 0.593 -2.756", "H -2.608 -1.266 -1.314", "H 0.783 -0.387 3.109", "H -1.008 -1.906 2.251", "H -1.561 0.455 2.867"], "the reactants' complex": ["O 0.478 1.639 1.574", "Si 1.015 0.087 1.766", "Si 0.971 -1.162 -0.223", "Si 2.699 -0.498 -1.657", "Ge 1.311 -3.470 0.320", "Ge -1.117 -0.981 -1.377", "F -1.989 2.016 1.451", "O -2.137 3.241 -0.830", "O -3.054 -0.292 2.055", "O 0.688 3.127 -0.835", "H -0.530 1.791 1.539", "H 0.213 -0.618 2.804", "H 2.421 0.171 2.243", "H 2.739 -1.369 -2.863", "H 2.529 0.908 -2.108", "H 4.013 -0.607 -0.966", "H 0.189 -3.983 1.248", "H 1.311 -4.336 -0.957", "H 2.661 -3.681 1.039", "H -1.034 -1.719 -2.731", "H -1.499 0.486 -1.652", "H -2.255 -1.634 -0.562", "H -2.143 2.752 0.041", "H -2.458 2.595 -1.478", "H -2.657 0.585 1.805", "H -2.848 -0.872 1.307", "H 0.768 2.599 -0.013", "H -0.285 3.222 -0.939"], "saddle 1": ["O 0.705 1.422 -1.784", "Si 0.137 1.791 -0.258", "Si -1.362 0.329 0.801", "Si -3.228 1.545 1.534", "Ge -2.222 -1.223 -0.805", "Ge -0.487 -0.890 2.657", "F 1.603 0.231 0.418", "O 2.575 -0.545 -2.621", "O 1.741 -2.146 -0.569", "O 4.006 0.837 -0.471", "H 1.376 0.717 -1.903", "H -0.840 2.861 -0.704", "H 1.021 2.583 0.636", "H -3.944 2.178 0.391", "H -4.204 0.676 2.248", "H -2.835 2.635 2.471", "H -2.708 -0.492 -2.077", "H -1.165 -2.260 -1.249", "H -3.423 -2.014 -0.239", "H 0.356 -2.103 2.214", "H -1.623 -1.430 3.562", "H 0.405 0.010 3.542", "H 2.343 -0.839 -3.514", "H 2.291 -1.273 -2.016", "H 1.630 -1.262 -0.117", "H 0.837 -2.463 -0.715", "H 3.894 0.480 -1.369", "H 3.123 0.648 -0.062"], "intermediate 1": ["O 0.805 -1.805 1.753", "Si -0.822 -1.431 1.067", "Si 0.009 -0.444 -0.927", "Si 0.016 -2.149 -2.536", "Ge -1.242 1.342 -1.913", "Ge 2.274 0.330 -0.849", "F -2.513 -0.961 0.502", "O -2.858 1.611 1.428", "O 1.660 0.536 2.742", "O -0.155 2.380 1.755", "H 1.407 -2.296 1.174", "H -1.128 -0.696 2.320", "H -1.226 -2.860 0.924", "H 0.550 -1.689 -3.848", "H 0.855 -3.298 -2.093", "H -1.358 -2.674 -2.774", "H -1.068 2.667 -1.138", "H -0.749 1.604 -3.357", "H -2.754 1.040 -1.998", "H 2.839 0.530 -2.277", "H 3.215 -0.661 -0.127", "H 2.397 1.691 -0.127", "H -1.919 1.866 1.563", "H -2.809 0.699 1.074", "H 2.523 0.753 2.360", "H 1.428 -0.359 2.364", "H 0.133 2.563 0.848", "H 0.491 1.709 2.092"], "saddle 2": ["O 1.245 2.619 0.442", "Si 0.229 1.232 0.535", "Si -1.330 -0.979 0.528", "Si -0.203 -2.856 -0.326", "Ge -3.414 -1.127 -0.668", "Ge -1.978 -1.794 2.700", "F 0.385 0.868 -1.097", "O 3.845 1.816 -0.259", "O 0.389 4.688 -1.101", "O 2.853 -0.368 -1.663", "H 3.595 1.020 -0.786", "H -0.957 1.990 0.992", "H 1.063 0.424 1.459", "H 0.062 -2.715 -1.791", "H -0.888 -4.176 -0.166", "H 1.142 -3.023 0.308", "H -4.445 -0.067 -0.192", "H -3.235 -0.866 -2.190", "H -4.161 -2.489 -0.574", "H -2.696 -3.173 2.716", "H -0.762 -1.958 3.654", "H -2.943 -0.824 3.437", "H 2.182 2.422 0.206", "H 4.282 2.407 -0.891", "H 0.203 4.302 -1.970", "H 0.705 3.925 -0.552", "H 2.914 -1.196 -1.161", "H 1.917 -0.102 -1.588"], "intermediate 2": ["O 0.517 -1.682 2.035", "Si 1.755 -0.738 2.508", "Si 0.447 0.581 -1.459", "Si -0.730 1.706 -3.161", "Ge 2.377 2.033 -1.536", "Ge -0.652 1.750 0.348", "F 2.955 -1.685 3.078", "O -2.445 -2.891 -0.147", "O -2.242 -1.280 2.088", "O 0.296 -2.612 -0.388", "H 0.490 -2.075 1.098", "H 1.319 0.078 3.653", "H 2.360 0.017 1.398", "H -2.155 1.255 -3.255", "H -0.811 3.201 -3.075", "H -0.156 1.437 -4.518", "H 3.372 1.800 -0.360", "H 2.114 3.571 -1.514", "H 3.240 1.812 -2.815", "H -0.771 3.303 0.247", "H 0.018 1.520 1.737", "H -2.123 1.276 0.573", "H -2.755 -3.768 0.124", "H -2.471 -2.342 0.676", "H -2.392 -0.378 1.761", "H -1.264 -1.348 2.171", "H 0.385 -1.750 -0.874", "H -0.677 -2.792 -0.392"], "saddle 3": ["O -0.616 -1.171 1.700", "Si -0.742 -2.743 2.025", "Si 0.053 -0.217 -1.154", "Si 0.169 -1.717 -2.957", "Ge -1.351 1.535 -2.017", "Ge 2.214 0.840 -1.213", "F 0.698 -3.331 2.538", "O -2.308 1.032 2.009", "O 1.345 0.537 2.558", "O -0.058 2.742 1.672", "H -0.371 -0.838 0.514", "H -1.065 -3.542 0.820", "H -1.677 -3.012 3.139", "H -1.144 -2.380 -3.215", "H 0.579 -1.092 -4.251", "H 1.146 -2.817 -2.701", "H -1.268 2.821 -1.152", "H -1.013 1.985 -3.465", "H -2.851 1.139 -2.041", "H 2.758 1.161 -2.632", "H 3.308 -0.027 -0.533", "H 2.216 2.190 -0.448", "H -1.614 1.714 1.882", "H -1.803 0.192 1.948", "H 2.121 0.334 2.013", "H 0.674 -0.142 2.302", "H 0.066 2.810 0.712", "H 0.532 1.998 1.949"], "the products' complex": ["O -1.021 1.235 2.523", "Si 0.028 2.320 2.045", "Si 0.613 -0.051 -1.175", "Si 1.365 1.945 -2.140", "Ge -0.395 -1.461 -2.821", "Ge 2.430 -1.207 -0.139", "F -0.472 3.103 0.681", "O -2.319 -2.191 0.754", "O -0.492 -1.339 2.593", "O -3.165 0.543 1.018", "H -0.638 -0.341 2.564", "H 1.353 1.767 1.652", "H 0.229 3.442 3.005", "H 0.227 2.759 -2.646", "H 2.135 2.761 -1.166", "H 2.258 1.636 -3.289", "H -0.967 -2.737 -2.164", "H 0.643 -1.895 -3.878", "H -1.550 -0.742 -3.550", "H 3.388 -1.774 -1.208", "H 3.241 -0.273 0.783", "H 1.912 -2.387 0.713", "H -1.594 -1.950 1.386", "H -1.871 -2.385 -0.084", "H -0.410 0.255 -0.147", "H 0.423 -1.476 2.305", "H -2.385 0.840 1.558", "H -2.967 -0.397 0.828"]}, "run_times": ["search by a learned potential (OrbMol-v2) plus a model of solvation (28 atoms): 794 s on 32 vCPUs (AMD EPYC).", "convergence of saddles, with the descents to their ends, by B3LYP-D4 in C-PCM water, in PySCF, 3 runs (28 atoms): 913 to 1,469 s each on 16 vCPUs (AMD EPYC, Intel Xeon).", "relaxation of the lowest candidates by B3LYP-D4 in C-PCM water, in PySCF, 4 runs (28 atoms): 524 to 823 s each on 16 vCPUs (AMD EPYC, Intel Xeon).", "vibrations by B3LYP-D4 in C-PCM water, in PySCF, 7 runs (28 atoms): 557 to 921 s each on 32 vCPUs (AMD EPYC, Intel Xeon).", "search by a learned potential (OrbMol-v2) plus a model of solvation, 3 runs (10 to 18 atoms): 23 to 185 s each on 16 vCPUs (AMD EPYC, Intel Xeon).", "relaxation of the lowest candidates by B3LYP-D4 in C-PCM water, in PySCF (18 atoms): 351 s on 8 vCPUs (Intel Xeon).", "vibrations by B3LYP-D4 in C-PCM water, in PySCF, 2 runs (14 to 18 atoms): 206 to 360 s each on 16 vCPUs (AMD EPYC).", "relaxation of the lowest candidates by B3LYP-D4 in C-PCM water, in PySCF, 4 runs (2 to 14 atoms): 12 to 149 s each on 4 vCPUs (AMD EPYC, Intel Xeon).", "vibrations by B3LYP-D4 in C-PCM water, in PySCF, 3 runs (2 to 10 atoms): 7 to 75 s each on 4 vCPUs (AMD EPYC, Intel Xeon).", "search by a learned potential (OrbMol-v2) plus a model of solvation, 2 runs (2 to 6 atoms): 11 to 99 s each on 4 vCPUs (AMD EPYC).", "def2-TZVPD single points in PySCF, in four functionals in SMD water, and in ωB97M-V also in C-PCM and a vacuum, 7 runs (28 atoms): 536 to 642 s each on 8 vCPUs (AMD EPYC, Intel Xeon).", "ωB97M-V/def2-QZVPPD single point in SMD water, in PySCF, 7 runs (28 atoms): 311 to 680 s each on 16 vCPUs (AMD EPYC, Intel Xeon).", "def2-TZVPD single points in PySCF, in four functionals in SMD water, and in ωB97M-V also in C-PCM and a vacuum, 5 runs (2 to 18 atoms): 11 to 331 s each on 4 vCPUs (AMD EPYC, Intel Xeon).", "ωB97M-V/def2-QZVPPD single point in SMD water, in PySCF (18 atoms): 332 s on 8 vCPUs (AMD EPYC).", "ωB97M-V/def2-QZVPPD single point in SMD water, in PySCF (10 atoms): 50 s on 4 vCPUs (AMD EPYC)."]}